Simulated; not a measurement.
{"series": "Reduction of Ti(IV) with n × fluoride, at a net charge of −1, to Ti(III), with no proton", "what_changes": "the number of ligands, n", "about": "These values are gathered from the members' own records, and the series may have further members that aren't given here. A pair of members is compared in the methods that have both. The methods disagree on it if two put it in opposite orders, each by more than any stated margin, and it's otherwise too close to tell if one is within that margin. Signs are counted likewise. A percentage is null where the mean size is within the margin. Agreement between methods doesn't show that they're right.", "quantities": [{"quantity": "standard potential against the hydrogen electrode, in V, with 12 outer waters", "methods_and_checks": ["Single points in def2-TZVPD and SMD water, with any CCSD(T) in a local approximation (DLPNO) and near its basis limit, on B3LYP-D4's structures and vibrations of the lowest forms that a learned potential proposed, at 25 °C. Any CCSD(T) has ωB97M-V's outer waters. All methods share their arrangements, which scatter by about 6 kJ/mol a solute, so small differences between members may be chance. Against 76 potentials that were measured, or follow from measured constants, ωB97M-V's values with 12 outer waters were 0.20 V off on average (34% of their mean size), with a mean error of +0.12. The other methods' average misses were: PBE0-D3(BJ) 0.19, r²SCAN-D4 0.31, CCSD(T) 0.08 (on 12). Between like-charged cases that differ only in the ion or the ligand, the 104 changes were off by 35% of their measured mean size, and 96% of the 83 of 0.2 V or more had the right sign. Within one oxidation state, the 46 changes were off by 14% of their measured mean size, and 100% of the 35 of 0.2 V or more had the right sign. The check of ωB97M-V, whose marks were 0.3 V, 50% and 85%, was passed."], "members": [{"member": "n = 1", "note": "[TiF(OH)₄(H₂O)]⁻ + e⁻ ⇌ [TiF(OH)₄]²⁻ + H₂O.", "ωB97M-V": -0.97, "PBE0-D3(BJ)": -0.94, "r²SCAN-D4": -1.53}, {"member": "n = 2", "note": "[TiF₂(OH)₃(H₂O)]⁻ + e⁻ ⇌ [TiF₂(OH)₃(H₂O)]²⁻.", "ωB97M-V": -0.78, "PBE0-D3(BJ)": -0.9, "r²SCAN-D4": -1.39}, {"member": "n = 3", "note": "[TiF₃(OH)₂]⁻ + e⁻ ⇌ [TiF₃(OH)₂]²⁻.", "ωB97M-V": -0.75, "PBE0-D3(BJ)": -0.87, "r²SCAN-D4": -1.35}, {"member": "n = 5", "note": "[TiF₅(H₂O)]⁻ + e⁻ ⇌ [TiF₅(H₂O)]²⁻.", "ωB97M-V": -0.41, "PBE0-D3(BJ)": -0.6, "r²SCAN-D4": -1.1}], "agreement": {"margin": 0.05, "all methods": {"on_each_member's_sign": {"agree": 4, "disagree": 0}, "on_each_pair's_order": {"agree": 4, "disagree": 0, "too_close_to_tell": 2}}, "PBE0-D3(BJ) against ωB97M-V": {"on_each_member's_sign": {"agree": 4, "disagree": 0}, "on_each_pair's_order": {"agree": 4, "disagree": 0, "too_close_to_tell": 2}, "mean_difference": -0.1, "mean_absolute_difference_as_percent_of_the_mean_size": 15.8, "mean_absolute_difference_in_changes_between_members_as_percent_of_their_mean_size": 38.6}, "r²SCAN-D4 against ωB97M-V": {"on_each_member's_sign": {"agree": 4, "disagree": 0}, "on_each_pair's_order": {"agree": 5, "disagree": 0, "too_close_to_tell": 1}, "mean_difference": -0.615, "mean_absolute_difference_as_percent_of_the_mean_size": 84.5, "mean_absolute_difference_in_changes_between_members_as_percent_of_their_mean_size": 23.4}}}, {"quantity": "standard potential against the hydrogen electrode, in V, with no outer waters", "methods_and_checks": ["Single points in def2-TZVPD and SMD water, with any CCSD(T) in a local approximation (DLPNO) and near its basis limit, on B3LYP-D4's structures and vibrations of the lowest forms that a learned potential proposed, at 25 °C. Each species' form was chosen by ωB97M-V, allowing for outer waters, and so needn't be its lowest without them, or in another method. Against 76 potentials that were measured, or follow from measured constants, ωB97M-V's values with no outer waters were 0.47 V off on average (83% of their mean size), with a mean error of +0.43. The other methods' average misses were: PBE0-D3(BJ) 0.36, r²SCAN-D4 0.27, LC-ωPBE-D3(BJ) 0.44, CCSD(T) 0.29 (on 12). Between like-charged cases that differ only in the ion or the ligand, the 104 changes were off by 29% of their measured mean size, and 99% of the 83 of 0.2 V or more had the right sign. Within one oxidation state, the 46 changes were off by 18% of their measured mean size, and 100% of the 35 of 0.2 V or more had the right sign. The check of ωB97M-V, whose marks were 0.3 V, 50% and 85%, was missed."], "members": [{"member": "n = 1", "note": "[TiF(OH)₄]⁻ + e⁻ ⇌ [TiF(OH)₄]²⁻.", "ωB97M-V": -1.39, "PBE0-D3(BJ)": -1.73, "r²SCAN-D4": -2.15, "LC-ωPBE-D3(BJ)": -1.47}, {"member": "n = 2", "note": "[TiF₂(OH)₃(H₂O)]⁻ + e⁻ ⇌ [TiF₂(OH)₃(H₂O)]²⁻.", "ωB97M-V": -1.37, "PBE0-D3(BJ)": -1.73, "r²SCAN-D4": -2.2, "LC-ωPBE-D3(BJ)": -1.45}, {"member": "n = 3", "note": "[TiF₃(OH)₂]⁻ + e⁻ ⇌ [TiF₃(OH)₂]²⁻.", "ωB97M-V": -1.22, "PBE0-D3(BJ)": -1.55, "r²SCAN-D4": -2.01, "LC-ωPBE-D3(BJ)": -1.3}, {"member": "n = 5", "note": "[TiF₅(H₂O)]⁻ + e⁻ ⇌ [TiF₅(H₂O)]²⁻.", "ωB97M-V": -0.91, "PBE0-D3(BJ)": -1.27, "r²SCAN-D4": -1.79, "LC-ωPBE-D3(BJ)": -1.0}], "agreement": {"margin": 0.05, "all methods": {"on_each_member's_sign": {"agree": 4, "disagree": 0}, "on_each_pair's_order": {"agree": 5, "disagree": 0, "too_close_to_tell": 1}}, "PBE0-D3(BJ) against ωB97M-V": {"on_each_member's_sign": {"agree": 4, "disagree": 0}, "on_each_pair's_order": {"agree": 5, "disagree": 0, "too_close_to_tell": 1}, "mean_difference": -0.348, "mean_absolute_difference_as_percent_of_the_mean_size": 28.4, "mean_absolute_difference_in_changes_between_members_as_percent_of_their_mean_size": 6.9}, "r²SCAN-D4 against ωB97M-V": {"on_each_member's_sign": {"agree": 4, "disagree": 0}, "on_each_pair's_order": {"agree": 5, "disagree": 0, "too_close_to_tell": 1}, "mean_difference": -0.815, "mean_absolute_difference_as_percent_of_the_mean_size": 66.7, "mean_absolute_difference_in_changes_between_members_as_percent_of_their_mean_size": 25.2}, "LC-ωPBE-D3(BJ) against ωB97M-V": {"on_each_member's_sign": {"agree": 4, "disagree": 0}, "on_each_pair's_order": {"agree": 5, "disagree": 0, "too_close_to_tell": 1}, "mean_difference": -0.0825, "mean_absolute_difference_as_percent_of_the_mean_size": 6.7, "mean_absolute_difference_in_changes_between_members_as_percent_of_their_mean_size": 1.9}}}]}